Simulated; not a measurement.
{"formula": "Na6WP4", "space_group": "P6_3mc", "property": "Seebeck coefficient against doping and temperature", "of": {"carriers": "electrons"}, "method": {"name": "Boltzmann equation at a constant relaxation time, on HSE06's bands with spin–orbit coupling, as our own script fitted them to its levels and r²SCAN's", "program": "The DFT code and BoltzTraP2 26.3.1", "known_error": "In our only tests with gaps over 1 eV in r²SCAN, on three oxides and TiCoSb, whose gaps reach 2.2 eV, it fell short of all 14 measured coefficients, typically by a third."}, "notes": ["BoltzTraP2 interpolated the bands from 89 k-points that symmetry leaves distinct, and misses further points near the edges by about 3 meV.", "Each mass is that of one parabolic band with as many electrons and the same conductivity or Seebeck coefficient.", "The values without an axis are for grains of all orientations side by side.", "While one sign of carrier conducts, the coefficient depends on how the relaxation time changes with energy, and not on its length. The second set of values has scattering in proportion to the density of states, which in doped crystals missed measurements by more, nearly always falling short, and sometimes had the wrong sign.", "The highest power factor is sought among the dopings of 10¹⁷ to 10²¹ per cm³ that give the coefficient the carriers' own sign, and leave the Fermi level within 0.5 eV of the gap.", "Doping only moves the Fermi level in the static crystal's bands, which is crude at 10²¹ per cm³. Phonon drag and polarons are left out, and whether the crystal can be so doped or so heated isn't calculated.", "The remaining notes are on the crystal's structure and ground state.", "The gap in r²SCAN is typically 20 to 30% too narrow, by our tests."], "caution": "Some of these results are doubtful; see the notes after them.", "values": {"net_doping_per_cm3": [1e+18, 1e+19, 1e+20, 1e+21], "seebeck_coefficient_microvolt_per_K": {"300 K": [-639, -442, -248, -84], "600 K": [-719, -520, -323, -134], "900 K": [-758, -560, -362, -167]}, "seebeck_coefficient_with_scattering_by_density_of_states_microvolt_per_K": {"300 K": [-583, -386, -196, -47], "600 K": [-671, -473, -277, -96], "900 K": [-718, -520, -322, -133]}, "seebeck_coefficient_by_axis_microvolt_per_K": {"a": {"300 K": [-639, -441, -248, -83], "600 K": [-718, -519, -322, -133], "900 K": [-755, -557, -359, -164]}, "c": {"300 K": [-640, -442, -248, -85], "600 K": [-720, -521, -324, -136], "900 K": [-760, -562, -364, -171]}}, "conductivity_over_relaxation_time_1e18_per_ohm_m_s": {"300 K": [0.014, 0.14, 1.3, 11], "600 K": [0.011, 0.11, 1.1, 9.1], "900 K": [0.0086, 0.086, 0.85, 7.5]}, "conductivity_over_relaxation_time_by_axis_1e18_per_ohm_m_s": {"a": {"300 K": [0.01, 0.1, 1.0, 8.3], "600 K": [0.008, 0.08, 0.79, 6.7], "900 K": [0.0063, 0.063, 0.62, 5.5]}, "c": {"300 K": [0.021, 0.21, 2.0, 17], "600 K": [0.016, 0.16, 1.6, 14], "900 K": [0.013, 0.13, 1.3, 12]}}, "undoped_seebeck_coefficient_microvolt_per_K": {"900 K": -76}, "undoped_seebeck_coefficient_with_scattering_by_density_of_states_microvolt_per_K": {"900 K": -376}, "undoped_seebeck_coefficient_by_axis_microvolt_per_K": {"a": {"900 K": -138}, "c": {"900 K": -22}}, "undoped_conductivity_over_relaxation_time_1e18_per_ohm_m_s": {"900 K": 0.0002}, "undoped_conductivity_over_relaxation_time_by_axis_1e18_per_ohm_m_s": {"a": {"900 K": 0.00014}, "c": {"900 K": 0.00032}}, "undoped_carriers_of_each_sign_per_cm3": {"900 K": 1.3e+16}, "fermi_level_above_the_conduction_band_bottom_eV": {"300 K": [-0.13, -0.07, -0.01, 0.1], "600 K": [-0.32, -0.2, -0.08, 0.07], "900 K": [-0.53, -0.35, -0.17, 0.03]}, "conductivity_mass_in_electron_masses": {"300 K": [2.0, 2.0, 2.1, 2.5], "600 K": [2.6, 2.6, 2.6, 3.1], "900 K": [3.3, 3.3, 3.3, 3.8]}, "seebeck_mass_in_electron_masses": {"300 K": [3.1, 3.1, 3.1, 2.9], "600 K": [2.9, 2.9, 2.8, 2.6], "900 K": [2.6, 2.6, 2.6, 2.4]}, "highest_power_factor_over_relaxation_time_1e10_W_per_m_K2_s": {"300 K": 10, "600 K": 18, "900 K": 21}, "doping_at_that_power_factor_per_cm3": {"300 K": 3e+20, "600 K": 6e+20, "900 K": 8e+20}, "seebeck_coefficient_at_that_power_factor_microvolt_per_K": {"300 K": -154, "600 K": -177, "900 K": -186}, "gap_of_these_bands_eV": 1.8}, "structure": {"cell": {"a": 9.117, "c": 7.142}, "sites": [["Na", "6c", 0.1477, 0.8523, 0], ["Na", "6c", 0.4676, 0.5324, 0.3228], ["W", "2b", "1/3", "2/3", 0.7107], ["P", "2b", "1/3", "2/3", 0.0329], ["P", "6c", 0.1946, 0.8054, 0.6083]], "relaxed_in": "r²SCAN", "starting_structure": "a calculated one from the Materials Project"}, "ground_state": {"method": "r²SCAN", "program": "dft", "energy_above_hull_meV_per_atom": 0, "magnetic_order": "none"}, "notes_on_the_results": {"notes": ["The bands are r²SCAN's, corrected by a fit to HSE06's own levels at 34 k-points. Near the edges the fit misses a point that is left out of it by about 3 meV, on average.", "The bands have a gap of 1.80 eV, against a gap of 1.44 eV in r²SCAN with spin–orbit coupling.", "Within 0.3 eV of their bottom, the conduction bands have minima at H (2 valleys), at L (3 valleys, in one spin–orbit branch, 0.06 eV higher) and at H (2 valleys, 0.29 eV higher). Valleys with a barrier of under 15 meV between them count as one. Where the coupling parts the spins, a valley that is named for a point may lie beside it.", "The undoped values hang on the gap, and the coefficient above all on the assumption that electrons and holes have the same relaxation time. At 900 K they hold only for a perfect crystal, since a real one's defects can outnumber so few carriers. At 900 K the coefficient can be tens of μV/K off, since the sums count no state over 18 kT from the Fermi level. At 300 and 600 K the gap is too wide for the sums to give them."]}, "run_times": {"this_property": ["r²SCAN+SOC single point with band energies, 5 runs (22 atoms, 36 k-points): from 19 s (bands at 4 k-points) to 78 s (bands at 56 k-points) on 16 vCPUs (AMD EPYC), summing to 3.5 min.", "Gaussian-process model of a hybrid's correction to the bands, 3 runs: 1 to 2 s each on 4 vCPUs, summing to 4 s.", "HSE06+SOC single point with band energies, 4 runs (22 atoms, 12 k-points, light settings): from 3.1 min (bands at 6 k-points) to 5.1 min (bands at 9 k-points) on 32 vCPUs (AMD EPYC), summing to 17 min.", "BoltzTraP2, band interpolation and Boltzmann transport (22 atoms, 28 bands, 89 irreducible k-points): 6 s on 4 vCPUs (AMD EPYC).", "BoltzTraP2, band interpolation and search for valleys (22 atoms, 28 bands, 89 irreducible k-points): 3 s on 4 vCPUs (AMD EPYC).", "Together these used 10 vCPU-hours."]}}